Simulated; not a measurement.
{"formula": "BaCr2PaO8", "space_group": "P-1", "property": "refractive index and optical absorption", "method": {"name": "r²SCAN+U by independent particles, moved to HSE06's gap, without excitons, local fields, phonons or spin–orbit coupling", "program": "dft", "known_error": "We have no test on magnets, and in our tests on 54 other crystals with direct gaps over 1.2 eV, it missed the refractive index measured below the gap by 3% on average."}, "notes": ["The onsets share the error of HSE06's gap. In our tests on 44 magnetic insulators of 3d metals, HSE06 missed the measured gap, mostly an edge of absorption, by 0.7 eV on average, and was usually too wide.", "Coordinates of k are in the reciprocal axes of the conventional cell.", "The remaining notes are on the crystal's structure and ground state.", "Few compounds of Pa have been made, so a missing competing phase is likelier than usual.", "r²SCAN+U can choose the wrong magnetic order, or give one to a crystal that really has none.", "With a U, an order of the d orbitals can distort a crystal far more than it really does."], "caution": "Some of these results are doubtful; see the notes after them.", "structure": {"cell": {"a": 5.692, "b": 9.333, "c": 9.466, "alpha": 63.25, "beta": 73.26, "gamma": 73.42}, "sites": [["Ba", "2i", 0.1854, 0.7182, 0.7782], ["Cr", "2i", 0.1431, 0.199, 0.5287], ["Cr", "2i", 0.394, 0.2919, 0.9637], ["Pa", "1a", 0, 0, 0], ["Pa", "1h", 0.5, 0.5, 0.5], ["O", "2i", 0.11, 0.0737, 0.7277], ["O", "2i", 0.1314, 0.6583, 0.5105], ["O", "2i", 0.1987, 0.1122, 0.4055], ["O", "2i", 0.2118, 0.1404, 0.0187], ["O", "2i", 0.2454, 0.4157, 0.0568], ["O", "2i", 0.2973, 0.8014, 0.9972], ["O", "2i", 0.379, 0.3082, 0.4775], ["O", "2i", 0.409, 0.4104, 0.7517]], "relaxed_in": "r²SCAN+U (U = 1 eV on Cr)", "starting_structure": "a calculated one from the Alexandria database"}, "values": {"refractive_index_at_long_wavelengths": 2.0, "electronic_permittivity": 3.99, "refractive_index_at_589_nm": 2.22, "refractive_index_at_589_nm_by_polarisation": {"at 46° from a": 2.12, "at 39° from c": 2.14, "at 55° from b": 2.39}, "birefringence_at_long_wavelengths": 0.076, "birefringence_at_589_nm": 0.269, "abbe_number": null, "onset_of_direct_absorption_at_1_per_μm_eV": 2.19, "onset_above_band_gap_eV": 0.06, "onset_of_direct_absorption_at_10_per_μm_eV": 2.38, "direct_absorption_at_589_nm_per_μm": 0, "efficiency_of_an_ideal_solar_cell_0.5_μm_thick_by_direct_absorption_percent": 14.4}, "ground_state": {"method": "r²SCAN+U", "program": "dft", "energy_above_hull_meV_per_atom": 196, "magnetic_order": "ferromagnetic"}, "notes_on_the_results": {"notes": ["Every transition is moved up by 1.55 eV, which makes the least direct gap 2.16 eV, as in HSE06. The band gap in HSE06 is 2.13 eV, and without phonons nothing is absorbed between the two.", "The transition across r²SCAN+U's least direct gap, at the zone-boundary point k = (0.5, 0, 0.5), is forbidden or nearly so: its Kane energy 2|p|²/m is under 0.01 eV. No transition at that point up to 3.0 eV higher has a mean Kane energy of 1 eV.", "Some polarisation reaches 1 per μm at 2.17 eV, and at 2.30 eV all of them do, a spread of 0.13 eV. The first polarisation lies at 37° from b and the last at 51° from c, 84° apart.", "Up to 9 eV, the mean ε₂, smoothed by 0.1 eV, has peaks of 2.0 at 2.5 eV, 1.7 at 4.6 eV, 3.8 at 6.2 eV and 4.7 at 8.1 eV.", "The mean index doesn't rise from 656 nm to 486, where it is 2.12 and 1.88, so it has no Abbe number.", "Sunlight (AM1.5G) offers 11.9 mA/cm² above the band gap of 2.13 eV, of which a film 500 nm thick on a mirror, with no reflection at its front, absorbs 8.6. With only the radiative loss of a perfect absorber with that gap, a film's efficiency would be 14.4%. That is as uncertain as the absorption near the edge.", "The shift exceeds the gap that it corrects, so the strength of the absorption near the edge is uncertain. Where that absorption is strong, the index is uncertain too, even at long wavelengths. In a magnet one shift for all transitions is crude, and those within an ion's own shell, which colour many such crystals, are missing. If p, d or f levels of Pa form a band edge, spin–orbit coupling mixes them, which can brighten a weak or forbidden transition, though not one that parity forbids, and can shrink the spread between polarisations. r²SCAN+U misplaces the f levels of Pa, so the transitions from or to them are unreliable.", "The remaining notes are on the crystal's structure and ground state.", "The crystal's relaxation began in space group P-3m1 with 12 atoms in the primitive cell, and didn't keep that symmetry.", "In our tests on oxides of tetravalent or pentavalent Cr, so narrow a gap in r²SCAN with a U was typically a quarter of HSE06's. So it may be several times too narrow, though the only one that we could set against measurement was too wide."]}, "run_times": {"this_property": ["HSE06 single point with band energies (24 atoms, 24 k-points, bands at 6 k-points, spin-polarised): 8.6 min on 32 vCPUs (AMD EPYC).", "r²SCAN+U single point with independent-particle optics, 2 runs (24 atoms, 240 k-points, spin-polarised): 3.1 min (1 k-point for the optics, 87 empty bands) and 54 min (139 empty bands, k·p interpolation between the k-points) on 16 vCPUs (AMD EPYC).", "Together these used 20 vCPU-hours."]}}